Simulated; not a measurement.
{"fragment": "H2", "formula": "H2", "face": "Al₃Ti(110)", "about": "Part of a network of reactions for the thermal atomic layer deposition of Al3Ti on itself. The slab was cut from the crystal at rev-vdW-DF2's lattice (a = 3.833, c = 8.610 Å), and is 8.1 Å thick, with its lowest 57% of atoms held and Al outermost. In rev-vdW-DF2 it had the lowest surface energy of 23 endings of 9 low-index faces that aren't polar, each in its smallest cell, at chemical potentials midway between those of the film's equilibria with its two neighbouring solids. In rev-vdW-DF2's tests of this slab with Cl, CO and an adatom, a finer k-mesh than the energies' moved an energy of adsorption by up to 0.03 eV (1.9%), a wider cell (where the site was the same) by 0.007 eV (0.5%), and more held layers by 0.07 eV (4.5%), where the percentages are of those energies' mean size.", "method": "Plane-wave PAW DFT. rev-vdW-DF2 made the structures and vibrations, from starts that learned potentials proposed, and r²SCAN+rVV10, optB88-vdW and RPBE are single points on those structures. optB88-vdW is close kin to rev-vdW-DF2, so their agreement shows little, and RPBE has no dispersion, so it binds large fragments too weakly. A star marks what is adsorbed. Each fragment is alone in its cell on a clean face, where a film that grows is crowded and rough. Energies are electronic, with no zero-point energy unless they say so. The slab is Al66Ti18, with its lowest 48 atoms held, in a cell of 1.40 nm² by 25 Å, with a dipole correction. Its k-mesh is 2×2 shifted for structures and 3×3 shifted for energies, which are extrapolated from a Gaussian smearing of 0.2 eV. Each energy had a search for lower electronic states. rev-vdW-DF2's also tested for a magnet, and the other methods have spin only where it found one. Free molecules and solids were relaxed in rev-vdW-DF2 too, in cells and meshes of their own, and each method has one cutoff for them and the slab. Atoms count as bonded within 1.22 times the sum of their covalent radii plus 0.1 Å, and hollows of different stacking aren't told apart. Wavenumbers are with the slab held still, so by the reduced mass the stretch of a bond to one of its atoms is too low, by up to about half where that atom is much the lighter.", "search": "The learned potential PET-MAD relaxed 40 starts, which were made by bringing the free molecule down onto the face, so a form that lies behind a barrier isn't among them. It then tried 16 changes to the lowest. Another learned potential relaxed 48 more starts. DFT relaxed 5 of the proposed structures.", "known_errors": ["Against 9 binding energies of H, O and small molecules on Ru, Rh and Ir, derived from measurements, the mean absolute error was 0.33 eV (29% of the mean size) in rev-vdW-DF2, 0.49 (43%) in r²SCAN+rVV10, 0.33 (29%) in optB88-vdW and 0.29 (25%) in RPBE. In rev-vdW-DF2, all of them were too strong. RPBE's error is mostly that of NH₃ and two alkanes, which it binds too weakly or not at all. In rev-vdW-DF2, 7 differences between them of over 0.2 eV (0.61 on average) were 25% off, and 100% had the right sign. So rev-vdW-DF2 missed our pass mark (0.2 eV and 25%, with differences under 50% off and 85% right in sign). Trends between faces are barely tested. No measured case had a halogen, a precursor or a large ligand, or was on Mo or a compound.", "A random 75 early fragments were searched again, about three times as hard and from another seed. In rev-vdW-DF2 that found a state over 0.1 eV lower (3% of a mean formation energy) in 6 of them, by at most 0.8 eV. The larger ones among them had had about 50 to 65 starts on PET-MAD, where later ones have 112."], "adsorption_energy_eV": {"reaction": "H2(g) → H2*", "rev-vdW-DF2": -0.05, "r²SCAN+rVV10": -0.05, "optB88-vdW": -0.06, "RPBE": 0.01, "range": "0.07 eV, of values near zero (0.01 eV without RPBE)", "signs": "too near zero to tell"}, "desorption": {"about": "Whole, by detailed balance with an ideal gas, assuming that every collision sticks with no barrier, on 15 sites a nm². It may react sooner. The adsorbate's atoms vibrate harmonically on a rigid slab, with imaginary modes and those under 50 cm⁻¹ raised to that, which understates the entropy of what is loosely bound.", "°C": [200, 300, 400], "rev-vdW-DF2_zero_point_change_on_adsorbing_eV": 0.03, "free_energy_of_adsorption_at_10_Pa_eV": {"rev-vdW-DF2": [0.61, 0.74, 0.86], "optB88-vdW": [0.6, 0.73, 0.85]}, "log10_rate_constant_per_s": {"rev-vdW-DF2": [11.3, 11.2, 11.1], "optB88-vdW": [11.1, 11.1, 11.0], "range": [0.2, 0.1, 0.1]}, "unbound_at_this_structure_or_too_weakly_bound_for_a_rate_in": ["r²SCAN+rVV10", "RPBE"]}, "in_rev-vdW-DF2": {"bonded": "no bond to the slab", "bonds_to_the_slab_Å": "none, and the nearest contact is 3.68 Å", "own_bonds_Å": {"H1–H2": 0.75}, "bader_charge_e": -0.02, "bader_charges_e": {"H1": -0.02, "H2": -0.0}, "work_function_eV": {"clean": 4.3, "with_it": 4.28}, "largest_move_of_a_slab_atom_Å": 0.0, "wavenumbers_cm-1": "29 57 102 118 142 4261", "structure_Å": "H1 0.00 0.00 2.67; H2 0.00 -0.02 3.42"}, "run_times": ["a search for a fragment's poses with the learned potential PET-MAD (86 atoms): 191 s on 16 vCPUs (Intel Xeon).", "relaxations with a learned potential, and not DFT (86 atoms): 3 s on one shared H100.", "rev-vdW-DF2 relaxation of a slab, 6 runs (84 to 86 atoms): 22 to 266 s each on 16 vCPUs (AMD EPYC, Intel Xeon).", "rev-vdW-DF2 single point on a slab, with a search for lower electronic states, 3 runs (84 to 86 atoms): 16 to 228 s each on 16 vCPUs (AMD EPYC).", "r²SCAN+rVV10 single point on a slab, with a search for lower electronic states, 2 runs (84 to 86 atoms): 87 to 93 s each on 16 vCPUs (AMD EPYC).", "optB88-vdW single point on a slab, with a search for lower electronic states, 2 runs (84 to 86 atoms): 23 to 69 s each on 16 vCPUs (AMD EPYC, Intel Xeon).", "RPBE single point on a slab, with a search for lower electronic states, 2 runs (84 to 86 atoms): 21 to 31 s each on 16 vCPUs (AMD EPYC).", "rev-vdW-DF2 force constants of an adsorbate by finite differences in the DFT code (86 atoms): 272 s on 16 vCPUs (AMD EPYC)."]}